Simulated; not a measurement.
{"film": "amorphous Si₄O₅N₂", "guest": "Mg", "charge": "0", "method": "Plane-wave PAW DFT in our DFT code, at Γ, in fixed periodic cells with one added atom of the guest. Many starts were proposed by a learned potential, and r²SCAN found every structure here, with a cutoff of 330 eV, coarse grids and a held total spin. Energies are single points at those structures, with a free spin and the program's search for lower electronic states, in r²SCAN, r²SCAN+rVV10 and PBEsol at 570 eV, and in HSE06 and DD-PBE0 at 510 eV. (The cutoffs are smooth, and the program's warnings quote their upper ends, 10% higher.) Another method may prefer another site, spin or path than r²SCAN's. DD-PBE0 is PBE0 with 1/ε∞ of exact exchange, here 0.39. A full shell with a wide gap was tested for a magnetic state only in r²SCAN. There is no spin–orbit coupling, and no thermal or zero-point term. A cell's highest filled and lowest empty Kohn–Sham levels are given where they lie at the guest, shifted for its images, which can put them outside the gap.", "cells": "The film is modelled by 6 periodic cells, with no surface, which were chosen from 32 for a low energy, a wide gap and few dangling bonds. First learned NEP potentials quenched them from the melt at a median rate of about 4 K/ps and a chosen density, with springs against gas molecules, and the learned PET-MAD-S 1.6 annealed those. r²SCAN, in an earlier build of our DFT code, then aged each by keeping whichever of over 100 local disturbances lowered it, and r²SCAN+rVV10 relaxed it to zero stress. This record uses 2 of them.", "check_against_measurements": "This film and charge haven't been checked. In the method's main check, which it missed, singly charged ions' barriers in SiO₂ and As₂Se₃ were about a quarter too low. Six looser comparisons were from 56% too low to 31% too high, and four disputed or doubtful measurements were missed by factors of 2 to 9.", "known_errors": "Cells' barriers scatter by a median 21% of their mean. A missed chain leaves a barrier too high, and a missed site too low. Searched twice as hard from another seed, 11 barriers under 2.8 eV moved by a mean of 7% (37% at worst). Higher ones are usually too high: 11 moved by a mean of 12% (39% at worst), mostly downwards. The RPA, at r²SCAN's structures, differed from 113 full shells' barriers by a mean of 4%, and VASP's r²SCAN from 14 barriers by 1%. In cells four times as large, 9 barriers at charge +1 moved by a mean of 1.4%, and 3 other saddles weren't found again. Real films have rarer and deeper traps, and other defects, than a few small cells do.", "film_alone": {"atoms_in_a_cell": {"N": 20, "O": 50, "Si": 40}, "density_g_per_cm3": 2.5, "r²SCAN_permittivity_at_Γ_as_a_median_of_three_cells": {"static": 4.71, "optical": 2.55}, "gap_at_Γ_eV": {"r²SCAN": 4.7, "r²SCAN+rVV10": 4.6, "PBEsol": 4.09, "HSE06": 5.65, "DD-PBE0": 7.7}}, "definitions": "A cell's barrier is the highest top on the lowest chain of hops found that takes the guest from its lowest site to a site at least 10 Å away, and counts from the lowest site. The search, in r²SCAN, pulled the guest from the low sites in many directions, ran elastic bands between some of them, converged the saddles that mattered, and relaxed to both sides of each. The other methods were run only at the first site and r²SCAN's one or two highest tops, so they can miss their own highest. It's that atom's own barrier, with no field and no other defect. The charge is the whole cell's, and the barrier has no correction for its images. The film's strain energy is that of its atoms as they stand, with the guest taken away, over the untouched film. Its lasting change compares the last site with the first, each emptied and relaxed. Two of the film's atoms count as bonded up to 0.33 Å over their covalent radii's sum, unless both are Si, Ge, B or P and they share two or more N, O or C neighbours. A bond is listed as broken or made only if their distance also changes by over 0.5 Å, and a metal's contacts with metals, Si or Ge aren't listed.", "this_charge's_mean_energy_over_the_stablest_at_mid-gap_eV": {"r²SCAN": 0.0, "HSE06": 0.0}, "mean_barrier_eV": {"r²SCAN": 2.53, "r²SCAN+rVV10": 2.54, "PBEsol": 2.47, "HSE06": 2.61, "DD-PBE0": 2.7}, "methods_spread_percent_of_r²SCAN's": 9, "methods_agree_on_the_cells'_order": true, "rates": {"about": "log₁₀ of the rate a second of such a move, from each method's mean barrier, with an assumed prefactor of 10¹³ a second, no field, and the film and the charge unchanged. An error of 0.2 eV is 1.5 powers of ten at 400 °C.", "100 °C": {"r²SCAN": -21.2, "r²SCAN+rVV10": -21.3, "PBEsol": -20.4, "HSE06": -22.3, "DD-PBE0": -23.5, "r²SCAN's_slowest_and_fastest_cells": [-23.6, -18.8]}, "400 °C": {"r²SCAN": -5.9, "r²SCAN+rVV10": -6.0, "PBEsol": -5.5, "HSE06": -6.5, "DD-PBE0": -7.2, "r²SCAN's_slowest_and_fastest_cells": [-7.3, -4.6]}}, "by_cell": {"cell 1": {"search": "14 paths that a learned potential proposed, 354 pulls (58 of them drawing together atoms of the film that had lost a bond) and 19 bands met 160 sites and 55 converged saddles, in 13,768 force calls, of which the last 3,763 gained little or nothing.", "barrier_eV": {"r²SCAN": 2.35, "r²SCAN+rVV10": 2.35, "PBEsol": 2.27, "HSE06": 2.37, "DD-PBE0": 2.45}, "r²SCAN": {"lowest_site": {"film's_bonds_changed": {"broken": {"Si–N": 1, "Si–O": 2}, "made": {"Si–O": 1, "Si–Si": 1}}, "neighbours_Å": "O 1.98, O 2.05, O 2.07, N 2.14", "cell's_moment_μB": 0, "film's_strain_energy_eV": 6.52, "atoms_within_3.6_Å_of_the_guest_xyz": "O -0.55 1.89 -0.14; O -2.03 0.01 0.29; O 0.26 -0.40 2.01; N -0.29 -2.11 0.22; Si -2.10 1.56 -0.29; Si -0.53 -1.88 1.88; N -0.60 0.68 -3.01; Si 1.27 0.42 2.97; O 1.41 1.86 2.29; Si -2.98 -1.23 0.70; O 2.98 1.44 0.29; Si -1.37 -3.21 -0.45; Si -2.29 1.04 -2.51; N -2.25 -1.63 2.27"}, "highest_top": {"distance_from_the_lowest_site_Å": 9.9, "film's_bonds_changed_since_then": {"broken": {"Si–O": 2}, "made": {"Si–O": 2}}, "neighbours_Å": "O 1.82, O 2.02", "cell's_moment_μB": 0, "lowest_empty_level": {"over_the_film's_valence_edge_eV": 3.6, "share_on_the_guest": 0.5}, "film's_strain_energy_eV": 7.77, "atoms_within_3.6_Å_of_the_guest_xyz": "O 1.61 -0.81 -0.26; O -1.59 -0.74 1.00; O -1.35 -0.47 -2.38; O 0.22 0.00 2.87; Si -1.38 -2.36 1.46; Si -2.96 0.29 0.95; Si 2.37 -1.96 0.57; O 0.88 2.34 2.21; O 0.18 -2.74 -2.00; O -1.09 -3.22 0.14; N -3.38 0.21 -0.71; O -0.16 -2.45 2.51; O -2.56 1.56 1.84; Si 0.93 -1.45 3.16"}, "hops": [{"top_eV": 2.23, "neighbours_at_the_top_Å": "N 1.95, N 2.37, O 2.55, N 2.60, Si 2.71", "next_site_eV": 0.81, "neighbours_there_Å": "O 1.98, O 2.04, N 2.15, N 2.33, N 2.51", "guest_moves_Å": 5.2, "film's_largest_move_Å": 1.5, "lesser_sites_passed": 3}, {"top_eV": 1.83, "neighbours_at_the_top_Å": "O 1.93, O 1.95, O 1.97", "next_site_eV": 1.36, "neighbours_there_Å": "O 1.91, O 2.12, O 2.19, O 2.20, O 2.50", "guest_moves_Å": 4.2, "film's_largest_move_Å": 1.1, "lesser_sites_passed": 3}, {"top_eV": 1.77, "neighbours_at_the_top_Å": "O 1.86, O 2.09, O 2.18, O 2.50", "next_site_eV": 1.61, "neighbours_there_Å": "O 1.88, O 2.05, O 2.15, O 2.22", "guest_moves_Å": 2.1, "film's_largest_move_Å": 0.6}, {"top_eV": 2.35, "neighbours_at_the_top_Å": "O 1.82, O 2.02", "next_site_eV": 1.96, "neighbours_there_Å": "O 1.85, O 2.10, O 2.12, O 2.28", "guest_moves_Å": 2.0, "film's_largest_move_Å": 0.3}], "film's_bonds_changed_at_the_end": {"broken": {"Si–O": 2}, "made": {"Si–O": 2}}, "lasting_change_in_the_film_eV": 0.43}}, "cell 2": {"search": "147 pulls and 10 bands met 82 sites and 13 converged saddles, in 5,663 force calls, of which the last 3,918 gained little or nothing.", "barrier_eV": {"r²SCAN": 2.71, "r²SCAN+rVV10": 2.72, "PBEsol": 2.67, "HSE06": 2.85, "DD-PBE0": 2.95}, "r²SCAN": {"lowest_site": {"film's_bonds_changed": {"broken": {"Si–N": 1}}, "neighbours_Å": "N 2.00, O 2.03, O 2.04, O 2.15", "guest's_Bader_charge_e": 1.75, "cell's_moment_μB": 0, "highest_filled_level": {"over_the_film's_valence_edge_eV": 0.87, "share_on_the_guest": 0.01}, "film's_strain_energy_eV": 4.93, "atoms_within_3.6_Å_of_the_guest_xyz": "N -1.71 -0.43 -0.95; O 1.18 0.19 1.65; O 1.55 1.18 -0.60; O -0.21 1.97 0.84; Si 1.51 1.85 1.05; Si -1.92 0.75 -2.15; O 2.21 -1.95 0.88; Si -1.44 2.14 1.87; O -0.51 0.99 -2.99; Si 2.31 -0.88 2.09; Si -2.83 -1.71 -0.84; O -1.37 0.98 2.99; Si 2.26 1.82 -1.93; O -2.74 2.02 0.93"}, "highest_top": {"distance_from_the_lowest_site_Å": 6.7, "film's_bonds_changed_since_then": {"broken": {"Si–N": 1}, "made": {"Si–Si": 1}}, "neighbours_Å": "O 1.97, O 2.07, O 2.33, O 2.39, O 2.48", "cell's_moment_μB": 0, "film's_strain_energy_eV": 7.47, "atoms_within_3.6_Å_of_the_guest_xyz": "O 0.26 -1.22 -1.52; O 0.26 1.52 1.38; O -1.35 -1.65 0.92; O 0.48 -0.70 2.24; O 1.72 1.64 -0.71; Si 0.00 -2.19 1.72; Si -0.25 0.68 2.75; Si 1.28 2.55 0.60; O -1.15 0.59 -2.65; N 0.90 -2.87 0.43; Si -0.08 -0.55 -3.02; O -1.83 0.59 2.44; Si 0.56 -2.90 -1.27; O -3.13 0.18 -1.21"}, "hops": [{"top_eV": 1.82, "neighbours_at_the_top_Å": "O 1.92, N 1.96, O 1.98, O 2.49, O 2.58", "next_site_eV": 1.47, "neighbours_there_Å": "O 1.97, N 2.11, O 2.17, N 2.36, O 2.38", "guest_moves_Å": 4.0, "film's_largest_move_Å": 1.0, "lesser_sites_passed": 1}, {"top_eV": 2.71, "neighbours_at_the_top_Å": "O 1.97, O 2.07, O 2.33, O 2.39, O 2.48", "next_site_eV": 1.08, "neighbours_there_Å": "O 2.13, O 2.17, O 2.25, O 2.40, Si 2.54", "guest_moves_Å": 3.8, "film's_largest_move_Å": 1.0, "lesser_sites_passed": 2}, {"top_eV": 2.43, "neighbours_at_the_top_Å": "O 2.26, N 2.32, Si 2.51, Si 2.59, N 2.63, N 2.70", "next_site_eV": 2.42, "neighbours_there_Å": "O 2.17, N 2.27, N 2.42, Si 2.48, Si 2.53", "guest_moves_Å": 3.2, "film's_largest_move_Å": 0.9}], "film's_bonds_changed_at_the_end": "none", "lasting_change_in_the_film_eV": 0.0}}}, "doubts": ["Some of these results are doubtful; see the notes after them."], "notes_on_the_results": {"doubts": ["In cell 2 the guest leaves the film damaged, so a lower way probably exists, which may be a collective one."]}, "run_times": ["further relaxations at one charge, in r²SCAN at the searches' cutoff, in our DFT code, 2 runs (111 atoms): 1,299 to 1,597 s each on 8 vCPUs (AMD EPYC 9755, Intel Xeon).", "a stretch of the search for hops, in r²SCAN at the searches' cutoff, in our DFT code, 3 runs (111 atoms): 4,627 to 6,965 s each on 16 vCPUs (AMD EPYC, Intel Xeon, Intel Xeon 6975P-C).", "searches for saddles and their ends with a learned potential, and not DFT, 2 runs (111 atoms): 465 to 471 s each on one shared H100.", "saddles from proposed paths, in r²SCAN at the searches' cutoff, in our DFT code (111 atoms): 6,399 s on 8 vCPUs (Intel Xeon).", "bands that could complete a lower chain, in r²SCAN at the searches' cutoff, in our DFT code, 2 runs (111 atoms): 21 to 38 s each on one H100.", "single points in r²SCAN, with the search for lower states, in our DFT code, 7 runs (110 to 111 atoms): 105 to 817 s each on 8 vCPUs (AMD EPYC, AMD EPYC 9755, Intel Xeon).", "single points in r²SCAN, then r²SCAN+rVV10, then PBEsol, with the search for lower states, in our DFT code, 5 runs (111 atoms): 72 to 83 s each on 8 vCPUs (AMD EPYC, AMD EPYC 9755).", "single points in HSE06, then DD-PBE0, with the search for lower states, in our DFT code, 3 runs (111 atoms): 14 to 20 s each on one H100.", "relaxations of the film with the guest taken out, in r²SCAN at the searches' cutoff, in our DFT code, 2 runs (110 atoms): 261 to 352 s each on 4 vCPUs (AMD EPYC 9755, Intel Xeon).", "single points in HSE06, then DD-PBE0, with the search for lower states, in our DFT code, 2 runs (111 atoms): 102 to 152 s each on 16 vCPUs (AMD EPYC, Intel Xeon)."]}